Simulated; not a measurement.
{"formula": "Ag2IrCl2F4", "space_group": "P-1", "property": "band gap", "method": {"name": "HSE06, without phonons or spin–orbit coupling", "program": "The DFT code (and the DFT code for the ground state's spin–orbit coupling)", "known_error": "In our one test on a magnet of a 4d or 5d metal HSE06's gap was about 2 eV wider than the measured one, and in 44 magnetic insulators of 3d metals it missed by 0.7 eV on average."}, "notes": ["Whether the gap is direct is judged in the zone of the magnetic cell, which is twice as large as the crystal's primitive cell and folds its bands.", "Spin–orbit coupling, which is left out, may change this gap.", "An atomic sphere holds only a third to three quarters of a 4d or 5d ion's spin.", "The remaining notes are on the crystal's structure and ground state.", "The magnetic orders were compared without spin–orbit coupling, which is strong on Ir, and can change which is lowest.", "r²SCAN can choose the wrong magnetic order, or give one to a crystal that really has none."], "caution": "The crystal's structure or ground state is in some doubt; see the notes after the results.", "structure": {"cell": {"a": 5.612, "b": 5.895, "c": 6.222, "alpha": 61.91, "beta": 89.61, "gamma": 64.43}, "sites": [["Ag", "2i", 0.2025, 0.5613, 0.6936], ["Ir", "1a", 0, 0, 0], ["Cl", "2i", 0.2379, 0.0374, 0.6871], ["F", "2i", 0.1265, 0.2193, 0.071], ["F", "2i", 0.3127, 0.6373, 0.2519]], "relaxed_in": "r²SCAN", "starting_structure": "a calculated one from the Alexandria database"}, "values": {"band_gap_eV": 1.68, "gap_type": "direct", "least_direct_gap_eV": 1.68, "band_gap_with_spin_orbit_eV": null, "sizes_of_the_largest_moments_within_atomic_spheres_μB": {"Ir": 0.53}}, "ground_state": {"method": "r²SCAN", "program": "The DFT code, and the DFT code for spin–orbit coupling, in r²SCAN's locally collinear form", "energy_above_hull_meV_per_atom": 0, "band_gap_eV": 0.36, "band_gap_with_spin_orbit_eV": 0.47, "magnetic_order": "antiferromagnetic", "kind_of_order_is_decided_in_this_method": false}, "notes_on_the_results": {"notes": ["HSE06 with spin–orbit coupling isn't set up here for magnets. The change that the coupling makes in r²SCAN would leave a gap of 1.76 eV, but what it does to this partly filled shell there needn't hold in HSE06.", "The remaining notes are on the crystal's structure and ground state.", "The crystal's relaxation began in space group C2/m with 9 atoms in the primitive cell, and didn't keep that symmetry.", "The magnetic order is undecided, since the lowest states are too close to rank with confidence.", "Spin–orbit coupling takes the ground state's largest spin moment from 0.50 to 0.34 μB.", "The two runs' gaps are 0.47 eV with the coupling and 0.39 eV without it. The gap with the coupling is given as it stands, so its difference from the ground state's own gap includes the change of PAW data. The spins' common axis was held where it started, and another may be lower in energy.", "With spin–orbit coupling, Ir's spin density can point many ways within each atom, and r²SCAN has no unique form for that. The run with it takes the locally collinear form, which follows the spin's direction at each point. The gap and Ir's spin can depend strongly on that choice, and on the code. The projected form, which is the DFT code's default and takes only the spin along one axis, tends to give narrower gaps, and the multicollinear form wider ones. None is known to be the most accurate."]}, "run_times": {"this_property": ["HSE06 single point with band energies (18 atoms, 24 k-points, bands at 5 k-points, spin-polarised): 1.9 min on 16 vCPUs (Intel Xeon)."]}}